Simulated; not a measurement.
{"what": "Decomposition of Al(CH3CH2CH2CH2)(CH3)2 in the gas", "formula": "AlC6H15", "abbreviations": {"CH3CH2CH2CH2": "n-butyl, bound by its last CH2"}, "about": "The first step by which one uncharged molecule falls into two, in the gas, which competes with atomic layer deposition. Routes of several steps, chains of radicals, reactions between molecules and those on surfaces weren't searched, and any of them can be far faster. The molecule is a precursor, a co-reactant or a possible by-product of a cycle that deposits a conductor, and may never have been made. Formulas show which atoms are joined, and no multiple bonds.", "method": {"program": "The DFT code, in Gaussian basis sets, with all electrons and scalar relativity (X2C), but for the values that are marked as in plane waves.", "search": "The learned potential OrbMol-v2 searched each species' shapes, conformers and spins. It also ranked the breaking of every bond outside a ring, and the usual eliminations, in which an atom or group moves through a ring of up to six to another that then leaves. It sought the saddles of up to six with low products. DFT followed the loss of each ligand from a metal, and what the potential found likeliest of the rest. Retro-ene steps, those that break two bonds of a ring, and most within one alkyl group weren't searched.", "structures": "The lowest few forms of each low spin, and the saddles, were relaxed in PBE0-D3(BJ), which also gave the harmonic vibrations. That used x2c-TZVPPall on C and H, and the energies' basis on other atoms.", "energies": "Single points on those structures, each with a search for lower electronic states, in x2c-TZVPPall (quadruple zeta from K on) with added diffuse functions, and with no counterpoise correction. Open shells are unrestricted, and so is a singlet where that lowers it. Each species has the spin that is lowest in ωB97M-V, which is the main method, and a saddle has the molecule's. ωB97M(2) is a double hybrid, which can fail badly for a partly filled d shell.", "CCSD(T)": "On restricted Hartree–Fock orbitals, in x2c-TZVPPall, plus MP2's change on going to x2c-QZVPPall with added diffuse functions. Hf to Hg instead have cc-pwCVTZ-PP and cc-pwCVQZ-PP, with core potentials. The valence is correlated, with any shells just under it. It isn't extrapolated to a complete basis.", "plane_waves": "Four functionals that are used on metals' surfaces are shown for comparison, and enter no rate. They are PAW single points on the same structures and spins, with 10 Å or more between periodic images, and cutoffs centred on 510 or 570 eV. RPBE has no dispersion, and optB88-vdW is close kin to rev-vdW-DF2, so their agreement shows little.", "thermal_terms": "An ideal gas of rigid rotors with unscaled harmonic vibrations, in one conformer. The entropy of modes under about 100 cm⁻¹ is damped by Grimme's formula. All the methods share these terms, and the spin–orbit shift.", "charges_and_bond_orders": "Intrinsic charges come from the DFT code's own form of intrinsic atomic orbitals, and bond orders are Wiberg–Mayer indices in similar orbitals.", "rates": "A channel with a saddle has transition-state theory's rate, with no tunnelling. One without is a rough ceiling, as no path was calculated: the equilibrium constant, times the rate at which its products would rejoin at every collision of hard spheres 5 Å across. That ceiling and kT/h cap every channel. A barrier to rejoining, a change of spin or the need to line up can make the real rate lower by powers of ten. Each is then slowed to 100 Pa of N2 by Lindemann and Hinshelwood's formula, with strong collisions and harmonic states. They're forward rates alone, and an error of 10 kJ/mol changes one 8-fold at 300 °C. The shared entropies' error can be tenfold too, and isn't in the spread."}, "check_against_measurements": "A check on 9 measured activation energies (of β-hydride elimination from alkyls of B, Al and Ga, and of the decay of SiH4, Si2H6 and GeH4) missed its marks, as only 5 gave a saddle in PBE0. With ωB97M-V added for such saddles, 9 of the same cases give one, and ωB97M-V is off by a mean of 10 kJ/mol (6.3%), and most on Si2H6, whose saddle lies under its products. Its changes between like molecules are 83% off, and too few are clear for a verdict. On 36 measured main-group bond enthalpies (nearly all to H, halogens or alkyls, and none of them to Ga or In), ωB97M-V is off by a mean of 10 kJ/mol (3.1%), and passes the marks that were set beforehand. On 19 measured enthalpies of splitting dimers (halides of Li, Na, K, Al, Ga, In, Sn and Fe, and Al2Me6), ωB97M-V is off by a mean of 5 kJ/mol (3.1%), and passes the marks that were set beforehand. Its cases on iron's chlorides hadn't all given a value. Against 5 measured rates of silanes' and aluminium alkyls' eliminations at high pressure, the rates were off by a mean factor of 18.1 in ωB97M-V, 19.8 in PBE0-D3(BJ) and 86.0 in r²SCAN-D4. As free-energy barriers, in ωB97M-V, 8 differences between them of over 0.2 eV (0.68 on average) were 29% off, and 100% had the right sign. So ωB97M-V missed our pass mark (tenfold, with differences under 50% off and 85% right in sign). No transition metal's rate was checked, nor the slowing at low pressure.", "searched": {"starts_of_the_molecule": 36, "channels_ranked_by_the_learned_potential": 19, "saddles_sought": 6, "saddles_that_it_found": 4}, "doubts": ["Some of these results are doubtful; see the notes after them."], "channels": [{"reaction": "Al(CH3CH2CH2CH2)(CH3)2 → AlH(CH3)2 + CH3CH2CHCH2", "how": "H moves from C to Al through a ring of 4 atoms, and the bond between that Al and C breaks", "products_less_the_molecule": {"enthalpy_at_298_K_kJ_per_mol": {"ωB97M-V": 118.3, "PBE0-D3(BJ)": 129.0, "r²SCAN-D4": 120.9, "ωB97M(2)": 116.0, "CCSD(T)": 112.1}, "agreement": "They agree on its sign, and span 17 kJ/mol, or 14% of ωB97M-V's.", "the_same_in_plane_waves": {"rev-vdW-DF2": 106.2, "r²SCAN+rVV10": 123.0, "optB88-vdW": 105.4, "RPBE": 78.7}, "PBE0-D3(BJ)_entropy_at_298_K_and_1_bar_J_per_mol_K": 175}, "saddle": {"notes": "It's the lowest of 24 tries with the learned potential, refined in PBE0-D3(BJ). Only the potential's own saddle, which lies close by, was followed downhill to both sides.", "over_the_molecule": {"enthalpy_at_298_K_kJ_per_mol": {"ωB97M-V": 120.1, "PBE0-D3(BJ)": 113.1, "r²SCAN-D4": 100.9, "ωB97M(2)": 122.5, "CCSD(T)": 121.3}, "agreement": "They agree on its sign, and span 22 kJ/mol, or 18% of ωB97M-V's.", "the_same_in_plane_waves": {"rev-vdW-DF2": 94.7, "r²SCAN+rVV10": 100.8, "optB88-vdW": 95.3, "RPBE": 96.1}, "PBE0-D3(BJ)_entropy_at_298_K_and_1_bar_J_per_mol_K": -8}, "in_PBE0-D3(BJ)": {"imaginary_wavenumber_cm⁻¹": 583, "breaking": [{"bond": "C–H", "length_Å": 1.781, "PBE0_order": 0.25}, {"bond": "Al–C", "length_Å": 2.136, "PBE0_order": 0.43}], "forming": [{"bond": "Al–H", "length_Å": 1.665, "PBE0_order": 0.56}], "atoms_Å": "Al 0.000 0.000 0.000; C -1.740 -1.236 -0.066; H -1.806 -1.608 -1.082; H -2.556 -0.619 0.290; C -0.948 -1.926 0.852; H 0.584 -1.065 1.139; H -1.141 -1.768 1.909; C -0.273 -3.218 0.507; H -1.075 -3.968 0.514; H 0.082 -3.174 -0.526; C 0.836 -3.651 1.445; H 1.675 -2.956 1.403; H 1.200 -4.644 1.179; H 0.485 -3.690 2.478; C -0.484 1.701 0.854; H -1.096 2.318 0.191; H -1.052 1.542 1.774; H 0.403 2.283 1.116; C 0.976 -0.233 -1.690; H 1.102 -1.287 -1.954; H 0.454 0.252 -2.519; H 1.975 0.207 -1.632"}}, "forward_rate_at_300_°C": {"log10_per_s_in_100_Pa_of_N2": {"ωB97M-V": 1.9, "PBE0-D3(BJ)": 2.5, "r²SCAN-D4": 3.6, "ωB97M(2)": 1.6, "CCSD(T)": 1.7}, "in_ωB97M-V": {"at_high_pressure": {"log10_per_s": 1.9, "Arrhenius_energy_kJ_per_mol": 127, "log10_of_the_prefactor_per_s": 13.4}, "log10_of_the_share_of_10_Pa_of_this_reactant_that_this_step_alone_would_split_at_equilibrium": 0.0}}}, {"reaction": "Al(CH3CH2CH2CH2)(CH3)2 → Al(C2H5)(CH3)2 + C2H4", "how": "C moves from C to Al through a ring of 4 atoms, and the bond between that Al and C breaks", "products_less_the_molecule": {"enthalpy_at_298_K_kJ_per_mol": {"ωB97M-V": 106.3, "PBE0-D3(BJ)": 119.4, "r²SCAN-D4": 109.5, "ωB97M(2)": 106.1, "CCSD(T)": 100.7}, "agreement": "They agree on its sign, and span 19 kJ/mol, or 18% of ωB97M-V's.", "the_same_in_plane_waves": {"rev-vdW-DF2": 100.2, "r²SCAN+rVV10": 112.5, "optB88-vdW": 97.2, "RPBE": 64.2}, "PBE0-D3(BJ)_entropy_at_298_K_and_1_bar_J_per_mol_K": 178}, "saddle": {"notes": "It's the lowest of 16 tries with the learned potential, refined in PBE0-D3(BJ). Only the potential's own saddle, which lies close by, was followed downhill to both sides.", "over_the_molecule": {"enthalpy_at_298_K_kJ_per_mol": {"ωB97M-V": 166.3, "PBE0-D3(BJ)": 159.2, "r²SCAN-D4": 142.0, "ωB97M(2)": 169.4, "CCSD(T)": 165.2}, "agreement": "They agree on its sign, and span 27 kJ/mol, or 16% of ωB97M-V's.", "the_same_in_plane_waves": {"rev-vdW-DF2": 140.0, "r²SCAN+rVV10": 142.0, "optB88-vdW": 139.4, "RPBE": 140.2}, "PBE0-D3(BJ)_entropy_at_298_K_and_1_bar_J_per_mol_K": -8}, "in_PBE0-D3(BJ)": {"imaginary_wavenumber_cm⁻¹": 412, "breaking": [{"bond": "C–C", "length_Å": 2.159, "PBE0_order": 0.43}, {"bond": "Al–C", "length_Å": 2.058, "PBE0_order": 0.44}], "forming": [{"bond": "Al–C", "length_Å": 2.165, "PBE0_order": 0.39}], "atoms_Å": "Al 0.000 0.000 0.000; C -1.977 -0.543 0.179; H -2.431 -0.717 -0.789; H -2.453 0.198 0.809; C -1.312 -1.619 0.817; H -1.264 -1.621 1.898; H -1.332 -2.608 0.377; C 0.832 -1.861 0.730; H 0.864 -2.587 -0.082; H 1.708 -1.206 0.579; C 0.974 -2.502 2.089; H 0.930 -1.755 2.886; H 1.925 -3.030 2.189; H 0.184 -3.234 2.277; C 0.497 1.343 1.340; H 0.108 2.334 1.089; H 0.114 1.092 2.334; H 1.584 1.440 1.429; C 0.604 -0.033 -1.864; H 0.265 -0.932 -2.386; H 0.233 0.827 -2.428; H 1.697 -0.013 -1.926"}}, "forward_rate_at_300_°C": {"log10_per_s_in_100_Pa_of_N2": {"ωB97M-V": -2.3, "PBE0-D3(BJ)": -1.7, "r²SCAN-D4": -0.1, "ωB97M(2)": -2.6, "CCSD(T)": -2.2}, "in_ωB97M-V": {"at_high_pressure": {"log10_per_s": -2.3, "Arrhenius_energy_kJ_per_mol": 174, "log10_of_the_prefactor_per_s": 13.6}, "log10_of_the_share_of_10_Pa_of_this_reactant_that_this_step_alone_would_split_at_equilibrium": 0.0}}}, {"reaction": "Al(CH3CH2CH2CH2)(CH3)2 → Al(C2H4)(CH3)2 + C2H5", "how": "a covalent bond breaks", "products_less_the_molecule": {"enthalpy_at_298_K_kJ_per_mol": {"ωB97M-V": 315.4, "PBE0-D3(BJ)": 300.1, "r²SCAN-D4": 274.9, "ωB97M(2)": 322.4, "CCSD(T)": 315.5}, "agreement": "They agree on its sign, and span 48 kJ/mol, or 15% of ωB97M-V's.", "the_same_in_plane_waves": {"rev-vdW-DF2": 292.3, "r²SCAN+rVV10": 276.4, "optB88-vdW": 288.7, "RPBE": 248.6}, "PBE0-D3(BJ)_entropy_at_298_K_and_1_bar_J_per_mol_K": 195}, "ceiling_on_the_forward_rate_at_300_°C": {"log10_per_s_in_100_Pa_of_N2": {"ωB97M-V": -8.4, "PBE0-D3(BJ)": -7.0, "r²SCAN-D4": -4.7, "ωB97M(2)": -9.1, "CCSD(T)": -8.4}, "in_ωB97M-V": {"at_high_pressure": {"log10_per_s": -8.4, "Arrhenius_energy_kJ_per_mol": 318, "log10_of_the_prefactor_per_s": 20.6}, "log10_of_the_share_of_10_Pa_of_this_reactant_that_this_step_alone_would_split_at_equilibrium": -7.2}}}, {"reaction": "Al(CH3CH2CH2CH2)(CH3)2 → Al(CH3)2 + CH3CH2CH2CH2", "how": "a ligand leaves the metal", "products_less_the_molecule": {"enthalpy_at_298_K_kJ_per_mol": {"ωB97M-V": 340.3, "PBE0-D3(BJ)": 313.8, "r²SCAN-D4": 300.8, "ωB97M(2)": 335.1, "CCSD(T)": 329.3}, "agreement": "They agree on its sign, and span 39 kJ/mol, or 12% of ωB97M-V's.", "the_same_in_plane_waves": {"rev-vdW-DF2": 306.6, "r²SCAN+rVV10": 302.0, "optB88-vdW": 307.0, "RPBE": 267.6}, "PBE0-D3(BJ)_entropy_at_298_K_and_1_bar_J_per_mol_K": 194}, "ceiling_on_the_forward_rate_at_300_°C": {"log10_per_s_in_100_Pa_of_N2": {"ωB97M-V": -11.0, "PBE0-D3(BJ)": -8.5, "r²SCAN-D4": -7.4, "ωB97M(2)": -10.5, "CCSD(T)": -10.0}, "in_ωB97M-V": {"at_high_pressure": {"log10_per_s": -11.0, "Arrhenius_energy_kJ_per_mol": 339, "log10_of_the_prefactor_per_s": 20.0}, "log10_of_the_share_of_10_Pa_of_this_reactant_that_this_step_alone_would_split_at_equilibrium": -8.4}}}, {"reaction": "Al(CH3CH2CH2CH2)(CH3)2 → Al(CH3CH2CH2CH2)(CH3) + CH3", "how": "a ligand leaves the metal", "products_less_the_molecule": {"enthalpy_at_298_K_kJ_per_mol": {"ωB97M-V": 360.0, "PBE0-D3(BJ)": 332.6, "r²SCAN-D4": 320.4, "ωB97M(2)": 353.8, "CCSD(T)": 345.8}, "agreement": "They agree on its sign, and span 40 kJ/mol, or 11% of ωB97M-V's.", "the_same_in_plane_waves": {"rev-vdW-DF2": 328.6, "r²SCAN+rVV10": 321.1, "optB88-vdW": 326.7, "RPBE": 303.4}, "PBE0-D3(BJ)_entropy_at_298_K_and_1_bar_J_per_mol_K": 154}, "ceiling_on_the_forward_rate_at_300_°C": {"log10_per_s_in_100_Pa_of_N2": {"ωB97M-V": -14.6, "PBE0-D3(BJ)": -12.1, "r²SCAN-D4": -11.0, "ωB97M(2)": -14.1, "CCSD(T)": -13.3}, "in_ωB97M-V": {"at_high_pressure": {"log10_per_s": -14.6, "Arrhenius_energy_kJ_per_mol": 360, "log10_of_the_prefactor_per_s": 18.2}, "log10_of_the_share_of_10_Pa_of_this_reactant_that_this_step_alone_would_split_at_equilibrium": -10.3}}}, {"reaction": "Al(CH3CH2CH2CH2)(CH3)2 → Al(CH3) + CH3CH2CH2CH2CH3", "how": "an elimination", "products_less_the_molecule": {"enthalpy_at_298_K_kJ_per_mol": {"ωB97M-V": 142.2, "PBE0-D3(BJ)": 147.1, "r²SCAN-D4": 163.7, "ωB97M(2)": 137.4, "CCSD(T)": 136.5}, "agreement": "They agree on its sign, and span 27 kJ/mol, or 19% of ωB97M-V's.", "the_same_in_plane_waves": {"rev-vdW-DF2": 128.3, "r²SCAN+rVV10": 164.4, "optB88-vdW": 133.7, "RPBE": 111.5}, "PBE0-D3(BJ)_entropy_at_298_K_and_1_bar_J_per_mol_K": 135}, "saddle": "In 48 tries the learned potential found no saddle that joins these, which doesn't show that there is none. It has no rate."}], "oligomers": {"Al2(CH3CH2CH2CH2)2(CH3)4 → 2 Al(CH3CH2CH2CH2)(CH3)2": {"enthalpy_at_298_K_kJ_per_mol": {"ωB97M-V": 81.8, "PBE0-D3(BJ)": 89.9, "r²SCAN-D4": 91.0, "ωB97M(2)": 79.2, "CCSD(T)": 83.3}, "agreement": "They agree on its sign, and span 12 kJ/mol, or 14% of ωB97M-V's.", "the_same_in_plane_waves": {"rev-vdW-DF2": 75.7, "r²SCAN+rVV10": 91.6, "optB88-vdW": 78.6, "RPBE": 35.3}, "PBE0-D3(BJ)_entropy_at_298_K_and_1_bar_J_per_mol_K": 208}, "log10_of_the_share_of_formula_units_that_are_single_in_10_Pa": {"100 °C": {"ωB97M-V": 0.0, "PBE0-D3(BJ)": 0.0, "r²SCAN-D4": 0.0, "ωB97M(2)": 0.0, "CCSD(T)": 0.0}, "200 °C": {"ωB97M-V": 0.0, "PBE0-D3(BJ)": 0.0, "r²SCAN-D4": 0.0, "ωB97M(2)": 0.0, "CCSD(T)": 0.0}, "300 °C": {"ωB97M-V": 0.0, "PBE0-D3(BJ)": 0.0, "r²SCAN-D4": 0.0, "ωB97M(2)": 0.0, "CCSD(T)": 0.0}, "400 °C": {"ωB97M-V": 0.0, "PBE0-D3(BJ)": 0.0, "r²SCAN-D4": 0.0, "ωB97M(2)": 0.0, "CCSD(T)": 0.0}}}, "these_channels_together": {"conditions": "10 Pa of the vapour in 100 Pa of N2. In ωB97M-V at 300 °C the fastest is Al(CH3CH2CH2CH2)(CH3)2 → AlH(CH3)2 + CH3CH2CHCH2, which has the rate of its saddle. Each channel is weighted by the share of the formula units that are in its reactant.", "fastest_of_them_at_300_°C": "the same in every method", "log10_of_the_forward_rate_per_s": {"100 °C": {"ωB97M-V": -4.3, "PBE0-D3(BJ)": -3.3, "r²SCAN-D4": -1.6, "ωB97M(2)": -4.6, "CCSD(T)": -4.5}, "200 °C": {"ωB97M-V": -0.6, "PBE0-D3(BJ)": 0.2, "r²SCAN-D4": 1.5, "ωB97M(2)": -0.8, "CCSD(T)": -0.7}, "300 °C": {"ωB97M-V": 1.9, "PBE0-D3(BJ)": 2.5, "r²SCAN-D4": 3.6, "ωB97M(2)": 1.6, "CCSD(T)": 1.7}, "400 °C": {"ωB97M-V": 3.6, "PBE0-D3(BJ)": 4.1, "r²SCAN-D4": 5.0, "ωB97M(2)": 3.4, "CCSD(T)": 3.5}}, "spread_across_methods_in_powers_of_ten": {"100 °C": 3.0, "200 °C": 2.4, "300 °C": 2.0, "400 °C": 1.6}, "°C_at_which_the_forward_rate_reaches_0.01_per_s": {"ωB97M-V": 155, "PBE0-D3(BJ)": 130, "r²SCAN-D4": 90, "ωB97M(2)": 165, "CCSD(T)": 160}, "°C_at_which_Al(CH3CH2CH2CH2)(CH3)2 → AlH(CH3)2 + CH3CH2CHCH2_alone_would_split_1%_of_10_Pa_of_its_reactant_at_equilibrium": {"ωB97M-V": 85, "PBE0-D3(BJ)": 120, "r²SCAN-D4": 95, "ωB97M(2)": 80, "CCSD(T)": 70}}, "species": [{"species": "Al(CH3CH2CH2CH2)(CH3)2", "spin_in_ωB97M-V": "singlet", "in_PBE0-D3(BJ)": {"ligands": [{"ligand": "CH3CH2CH2CH2", "count": 1, "distances_Å": {"Al–C": [1.97]}, "summed_bond_order": 0.8, "intrinsic_charge_e": -0.33}, {"ligand": "CH3", "count": 2, "distances_Å": {"Al–C": [1.961]}, "summed_bond_order": 0.82, "intrinsic_charge_e": -0.4}], "centre's_charge_e": {"intrinsic": 1.12, "Bader": 2.3}, "dipole_moment_D": 0.9, "highest_filled_level_eV": -6.97, "orbital_gap_eV": 6.67, "zero_point_energy_kJ_per_mol": 505.6, "entropy_at_298_K_J_per_mol_K": 436, "atoms_Å": "Al 0.000 0.000 0.000; C -0.481 -1.899 0.203; H 0.386 -2.513 -0.072; H -1.273 -2.172 -0.506; C -0.918 -2.259 1.626; H -1.087 -3.336 1.725; H -0.114 -2.016 2.331; C -2.181 -1.530 2.068; H -3.025 -1.854 1.450; H -2.424 -1.819 3.094; C -2.064 -0.015 1.999; H -1.166 0.343 2.510; H -2.918 0.484 2.461; H -2.064 0.354 0.961; C 1.400 0.766 1.140; H 1.148 1.777 1.473; H 1.609 0.163 2.027; H 2.340 0.852 0.583; C -0.728 1.078 -1.469; H -1.700 0.721 -1.821; H -0.830 2.134 -1.205; H -0.049 1.038 -2.328"}}, {"species": "Al2(CH3CH2CH2CH2)2(CH3)4", "spin_in_ωB97M-V": "singlet", "in_PBE0-D3(BJ)": {"ligands": [{"ligand": "CH3CH2CH2CH2", "count": 2, "distances_Å": {"Al–C": [1.974]}, "summed_bond_order": 0.8, "intrinsic_charge_e": -0.37}, {"ligand": "CH3, bridging", "count": 2, "distances_Å": {"Al–C": [2.131, 2.139]}, "summed_bond_order": 0.87, "intrinsic_charge_e": -0.31}, {"ligand": "CH3", "count": 2, "distances_Å": {"Al–C": [1.956]}, "summed_bond_order": 0.83, "intrinsic_charge_e": -0.38}], "distances_from_the_first_centre_to_the_others_Å": [2.57], "first_centre's_charge_e": {"intrinsic": 1.07, "Bader": 2.33}, "atoms_Å": "Al 0.000 0.000 0.000; C 1.776 0.016 -0.863; H 2.324 -0.875 -0.531; H 2.358 0.866 -0.485; C 1.771 0.046 -2.391; H 1.346 0.993 -2.747; H 1.108 -0.735 -2.780; C 3.139 -0.144 -3.027; H 3.566 -1.084 -2.661; H 3.812 0.648 -2.682; C 3.088 -0.161 -4.545; H 2.444 -0.969 -4.905; H 4.077 -0.307 -4.984; H 2.687 0.777 -4.937; C -0.141 -1.710 1.278; H -0.916 -1.550 2.028; H 0.785 -1.270 1.672; H 0.111 -2.779 1.289; C -0.715 1.475 1.068; H -0.068 1.697 1.922; H -0.786 2.394 0.479; H -1.712 1.263 1.462; Al -1.082 -2.264 -0.553; C 0.222 -3.254 -1.646; H 0.326 -4.269 -1.239; H 1.208 -2.791 -1.508; C -0.078 -3.343 -3.141; H -1.000 -3.913 -3.307; H -0.275 -2.345 -3.552; C 1.044 -3.968 -3.958; H 1.234 -4.981 -3.587; H 1.964 -3.402 -3.775; C 0.751 -4.006 -5.448; H 0.589 -2.998 -5.840; H -0.150 -4.588 -5.658; H 1.573 -4.451 -6.011; C -1.500 -0.383 -1.467; H -2.452 -0.015 -1.083; H -1.000 0.457 -1.967; H -1.725 -1.034 -2.322; C -2.835 -2.965 -0.043; H -3.433 -3.218 -0.923; H -2.741 -3.880 0.549; H -3.415 -2.252 0.550"}}, {"species": "Al(CH3)2", "spin_in_ωB97M-V": "doublet", "in_PBE0-D3(BJ)": {"ligands": [{"ligand": "CH3", "count": 2, "distances_Å": {"Al–C": [1.969]}, "summed_bond_order": 0.87, "intrinsic_charge_e": -0.38}], "centre's_charge_e": {"intrinsic": 0.76, "Bader": 1.49}, "atoms_Å": "Al 0.000 0.000 0.000; C 1.022 0.867 -1.443; H 1.653 1.657 -1.020; H 1.660 0.190 -2.011; H 0.329 1.350 -2.141; C -1.183 1.140 1.086; H -1.712 0.611 1.879; H -0.596 1.945 1.544; H -1.927 1.615 0.437"}}, {"species": "CH3CH2CH2CH2", "spin_in_ωB97M-V": "doublet", "in_PBE0-D3(BJ)": {"bond_lengths_Å": {"C–H": [1.08, 1.09, 1.1], "C–C": [1.48, 1.52]}, "atoms_Å": "C 0.000 0.000 0.000; H -0.255 -0.855 -0.613; H -0.806 0.636 0.339; C 1.414 0.374 0.224; H 1.700 1.192 -0.458; H 1.534 0.800 1.229; C 2.393 -0.777 0.037; H 2.135 -1.582 0.732; H 2.266 -1.191 -0.969; C 3.839 -0.360 0.241; H 4.126 0.424 -0.464; H 3.996 0.032 1.249; H 4.523 -1.199 0.102"}}, {"species": "Al(CH3CH2CH2CH2)(CH3)", "spin_in_ωB97M-V": "doublet", "in_PBE0-D3(BJ)": {"ligands": [{"ligand": "CH3CH2CH2CH2", "count": 1, "distances_Å": {"Al–C": [1.985]}, "summed_bond_order": 0.84, "intrinsic_charge_e": -0.31}, {"ligand": "CH3", "count": 1, "distances_Å": {"Al–C": [1.975]}, "summed_bond_order": 0.86, "intrinsic_charge_e": -0.38}], "centre's_charge_e": {"intrinsic": 0.69, "Bader": 1.5}, "atoms_Å": "Al 0.000 0.000 0.000; C -1.457 0.848 1.047; H -0.990 1.671 1.604; H -1.850 0.162 1.805; C -2.600 1.389 0.185; H -2.206 2.094 -0.557; H -3.302 1.965 0.800; C -3.378 0.301 -0.543; H -3.844 -0.364 0.192; H -4.197 0.761 -1.102; C -2.534 -0.521 -1.501; H -3.137 -1.230 -2.071; H -1.796 -1.149 -0.972; H -2.002 0.112 -2.215; C 0.779 0.998 -1.516; H 0.898 0.369 -2.403; H 0.164 1.861 -1.788; H 1.776 1.366 -1.255"}}, {"species": "CH3", "spin_in_ωB97M-V": "doublet", "in_PBE0-D3(BJ)": {"bond_lengths_Å": {"C–H": [1.08]}, "atoms_Å": "C 0.000 0.000 0.000; H 0.208 0.568 0.894; H -0.318 -1.029 0.076; H 0.110 0.460 -0.970"}}, {"species": "Al(C2H4)(CH3)2", "spin_in_ωB97M-V": "doublet", "in_PBE0-D3(BJ)": {"ligands": [{"ligand": "C2H4", "count": 1, "distances_Å": {"Al–C": [2.113, 2.113]}, "summed_bond_order": 0.98, "intrinsic_charge_e": -0.32}, {"ligand": "CH3", "count": 2, "distances_Å": {"Al–C": [1.955]}, "summed_bond_order": 0.84, "intrinsic_charge_e": -0.39}], "centre's_charge_e": {"intrinsic": 1.08, "Bader": 2.26}, "atoms_Å": "Al 0.000 0.000 0.000; C -0.815 1.004 1.671; H -0.026 1.257 2.371; H -1.645 0.435 2.074; C -1.000 1.794 0.494; H -0.352 2.643 0.308; H -1.970 1.821 0.011; C 1.939 0.140 -0.208; H 2.347 1.020 0.295; H 2.227 0.202 -1.262; H 2.446 -0.737 0.205; C -1.116 -1.410 -0.769; H -1.032 -1.437 -1.860; H -0.818 -2.398 -0.408; H -2.173 -1.277 -0.525"}}, {"species": "C2H5", "spin_in_ωB97M-V": "doublet", "in_PBE0-D3(BJ)": {"bond_lengths_Å": {"C–H": [1.08, 1.09, 1.1], "C–C": [1.48]}, "atoms_Å": "C 0.000 0.000 0.000; H -0.534 0.409 0.847; H -0.582 -0.301 -0.861; C 1.445 -0.302 0.085; H 1.968 0.394 0.744; H 1.925 -0.270 -0.895; H 1.629 -1.309 0.488"}}, {"species": "AlH(CH3)2", "spin_in_ωB97M-V": "singlet", "in_PBE0-D3(BJ)": {"ligands": [{"ligand": "CH3", "count": 2, "distances_Å": {"Al–C": [1.953]}, "summed_bond_order": 0.84, "intrinsic_charge_e": -0.39}, {"ligand": "H", "count": 1, "distances_Å": {"Al–H": [1.594]}, "summed_bond_order": 0.9, "intrinsic_charge_e": -0.25}], "centre's_charge_e": {"intrinsic": 1.03, "Bader": 2.27}, "atoms_Å": "Al 0.000 0.000 0.000; C 1.886 -0.246 0.446; H 1.980 -0.956 1.276; H 2.354 0.683 0.782; H 2.473 -0.646 -0.384; C -0.869 -0.971 -1.455; H -1.599 -1.682 -1.053; H -0.172 -1.534 -2.079; H -1.434 -0.293 -2.103; H -0.877 0.999 0.879"}}, {"species": "CH3CH2CHCH2", "spin_in_ωB97M-V": "singlet", "in_PBE0-D3(BJ)": {"bond_lengths_Å": {"C–H": [1.08, 1.09, 1.1], "C–C": [1.33, 1.49, 1.52]}, "atoms_Å": "C 0.000 0.000 0.000; H 0.498 0.916 -0.295; H -1.077 0.041 0.100; C 0.667 -1.122 0.230; H 0.108 -2.007 0.525; C 2.146 -1.310 0.127; H 2.512 -1.682 1.091; H 2.339 -2.128 -0.578; C 2.934 -0.082 -0.283; H 2.622 0.280 -1.265; H 4.001 -0.307 -0.334; H 2.799 0.733 0.431"}}, {"species": "Al(C2H5)(CH3)2", "spin_in_ωB97M-V": "singlet", "in_PBE0-D3(BJ)": {"ligands": [{"ligand": "C2H5", "count": 1, "distances_Å": {"Al–C": [1.965]}, "summed_bond_order": 0.81, "intrinsic_charge_e": -0.38}, {"ligand": "CH3", "count": 2, "distances_Å": {"Al–C": [1.959]}, "summed_bond_order": 0.82, "intrinsic_charge_e": -0.39}], "centre's_charge_e": {"intrinsic": 1.17, "Bader": 2.29}, "atoms_Å": "Al 0.000 0.000 0.000; C -1.210 -0.980 1.199; H -0.657 -1.201 2.122; H -1.995 -0.284 1.522; C -1.835 -2.258 0.642; H -1.074 -2.985 0.349; H -2.492 -2.753 1.364; H -2.433 -2.058 -0.251; C 0.352 -0.697 -1.796; H 0.886 -1.652 -1.741; H 0.950 -0.024 -2.414; H -0.580 -0.906 -2.332; C 0.858 1.652 0.606; H 1.949 1.558 0.573; H 0.608 2.489 -0.055; H 0.582 1.939 1.623"}}, {"species": "C2H4", "spin_in_ωB97M-V": "singlet", "in_PBE0-D3(BJ)": {"bond_lengths_Å": {"C–H": [1.08], "C–C": [1.32]}, "atoms_Å": "C 0.000 0.000 0.000; H 0.339 -0.491 0.905; H 0.673 0.726 -0.442; C -1.177 -0.274 -0.539; H -1.516 0.216 -1.444; H -1.849 -1.000 -0.097"}}, {"species": "Al(CH3)", "spin_in_ωB97M-V": "singlet", "in_PBE0-D3(BJ)": {"ligands": [{"ligand": "CH3", "count": 1, "distances_Å": {"Al–C": [1.987]}, "summed_bond_order": 0.87, "intrinsic_charge_e": -0.43}], "centre's_charge_e": {"intrinsic": 0.43, "Bader": 0.8}, "atoms_Å": "Al 0.000 0.000 0.000; C 0.230 0.130 -1.970; H 0.408 -0.853 -2.424; H -0.657 0.555 -2.455; H 1.081 0.768 -2.239"}}, {"species": "CH3CH2CH2CH2CH3", "spin_in_ωB97M-V": "singlet", "in_PBE0-D3(BJ)": {"bond_lengths_Å": {"C–H": [1.09, 1.1], "C–C": [1.52]}, "atoms_Å": "C 0.000 0.000 0.000; H 0.005 -1.087 -0.111; H -0.779 0.397 -0.654; H 0.961 0.371 -0.365; C -0.225 0.399 1.448; H -1.206 0.044 1.780; H -0.258 1.491 1.528; C 0.844 -0.137 2.384; H 0.878 -1.231 2.306; H 1.827 0.218 2.054; C 0.631 0.255 3.836; H -0.352 -0.100 4.164; H 0.596 1.347 3.912; C 1.705 -0.288 4.762; H 1.738 -1.380 4.727; H 1.532 0.007 5.798; H 2.694 0.079 4.473"}}], "relaxed_again_in_plane_waves": {"method": "From the same search, relaxed in rev-vdW-DF2 with the spin held, and with vibrations by finite differences. Its entropy is harmonic, at 1 bar, with softer modes raised to 50 cm⁻¹.", "species": [{"species": "Al(CH3CH2CH2CH2)(CH3)2", "in_rev-vdW-DF2": {"spin": "singlet", "entropy_at_298_K_J_per_mol_K": 451, "wavenumbers_cm⁻¹_(imaginary_as_negative)": "53 62 74 79 97 132 162 173 240 296 304 437 499 551 570 595 623 665 705 729 746 819 862 939 988 995 1060 1121 1172 1185 1187 1246 1261 1321 1325 1351 1391 1399 1402 1407 1411 1433 1439 1449 1472 2869 2898 2900 2918 2922 2924 2934 2942 2956 2974 2985 2986 3005 3006 3009"}}, {"species": "Al2(CH3CH2CH2CH2)2(CH3)4", "in_rev-vdW-DF2": {"spin": "singlet", "entropy_at_298_K_J_per_mol_K": 692, "wavenumbers_cm⁻¹_(imaginary_as_negative)": "32 38 39 63 75 79 91 98 105 107 126 136 144 155 166 171 184 189 195 208 211 239 241 264 282 298 333 351 382 386 452 483 559 566 578 586 592 599 635 654 660 670 674 682 690 723 727 757 832 836 865 867 983 986 994 995 1037 1038 1047 1050 1143 1146 1186 1188 1192 1193 1237 1241 1258 1260 1273 1276 1294 1297 1328 1331 1361 1362 1392 1396 1397 1398 1403 1404 1407 1410 1412 1417 1426 1430 1440 1442 1447 1450 1456 1457 2882 2887 2894 2895 2902 2904 2907 2914 2915 2920 2926 2926 2931 2933 2933 2934 2942 2944 2950 2953 2992 2994 2994 2994 2999 3000 3004 3005 3010 3011"}}]}, "notes_on_the_results": {"doubts": ["This molecule is one of the check's. At 167 °C and high pressure, ωB97M-V's rate for single molecules is 21 times too fast."]}, "run_times": ["search over shapes, conformers and spins, with the learned potential OrbMol-v2, 13 runs (4 to 22 atoms): 13 to 142 s each on 4 vCPUs (AMD EPYC, Intel Xeon).", "rev-vdW-DF2 relaxations and vibrations in plane waves, in the DFT code (22 atoms): 2,925 s on 8 vCPUs (AMD EPYC).", "single points in four functionals in plane waves, in the DFT code, 15 runs (4 to 22 atoms): 59 to 219 s each on 8 vCPUs (AMD EPYC).", "search over shapes, conformers and spins, with the learned potential OrbMol-v2 (44 atoms): 1,154 s on 16 vCPUs (AMD EPYC).", "rev-vdW-DF2 relaxations and vibrations in plane waves, in the DFT code (44 atoms): 3,910 s on 16 vCPUs (AMD EPYC).", "single points in four functionals in plane waves, in the DFT code, 3 runs (22 to 44 atoms): 83 to 157 s each on 16 vCPUs (AMD EPYC).", "PBE0-D3(BJ) relaxations and vibrations, in the DFT code, 2 runs (18 to 22 atoms): 106 to 144 s each on 8 vCPUs (AMD EPYC).", "single points in four functionals, with PBE0's charges and bond orders, in the DFT code, 4 runs (18 to 22 atoms): 50 to 82 s each on 8 vCPUs (AMD EPYC).", "survey of the ways to fall apart, with the learned potential OrbMol-v2 (22 atoms): 183 s on 4 vCPUs (AMD EPYC).", "CCSD(T) in a triple-zeta basis, and MP2 in a quadruple-zeta one, in the DFT code, 7 runs (15 to 22 atoms): 28 to 466 s each on 16 vCPUs (AMD EPYC).", "PBE0-D3(BJ) relaxations and vibrations, in the DFT code (44 atoms): 444 s on 16 vCPUs (AMD EPYC).", "single points in four functionals, with PBE0's charges and bond orders, in the DFT code (44 atoms): 191 s on 16 vCPUs (AMD EPYC).", "CCSD(T) in a triple-zeta basis, and MP2 in a quadruple-zeta one, in the DFT code (44 atoms): 96 s on one H200.", "PBE0-D3(BJ) relaxations and vibrations, in the DFT code, 11 runs (4 to 17 atoms): 8 to 74 s each on 4 vCPUs (AMD EPYC).", "single points in four functionals, with PBE0's charges and bond orders, in the DFT code, 11 runs (4 to 17 atoms): 8 to 52 s each on 4 vCPUs (AMD EPYC).", "CCSD(T) in a triple-zeta basis, and MP2 in a quadruple-zeta one, in the DFT code, 4 runs (9 to 13 atoms): 9 to 106 s each on 8 vCPUs (AMD EPYC).", "CCSD(T) in a triple-zeta basis, and MP2 in a quadruple-zeta one, in the DFT code, 4 runs (4 to 7 atoms): 4 to 9 s each on 4 vCPUs (AMD EPYC).", "search for a saddle point, with the learned potential OrbMol-v2, 6 runs (22 atoms): 339 to 629 s each on 4 vCPUs (AMD EPYC).", "PBE0-D3(BJ) saddle search and vibrations, in the DFT code, 2 runs (22 atoms): 42 to 58 s each on 8 vCPUs (AMD EPYC).", "single points in four functionals in plane waves, in the DFT code, in which at least one calculation stopped for want of memory (22 atoms): 77 s on 8 vCPUs (AMD EPYC)."]}